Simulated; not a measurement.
{"series": "dissociative adsorption, as the crystal changes (reaction: AlCl₃(g) → AlCl₂* + Cl*; face: (10-10); cover of the other sites: none; site: two top atoms that face each other across a trough)", "what_changes": "the crystal", "about": "These values are gathered from the members' own records, and the series may have further members that aren't given here. A pair of members is compared in the methods that have both. The methods disagree on it if two put it in opposite orders, each by more than any stated margin, and it's otherwise too close to tell if one is within that margin. Signs are counted likewise. A percentage is null where the mean size is within the margin. Agreement between methods doesn't show that they're right.", "quantities": [{"quantity": "the barrier from the lowest earlier minimum on the surface to the saddle, in eV", "methods_and_checks": ["Plane-wave PAW DFT on slabs in the DFT code, with no zero-point terms. A learned potential proposed the structures, r²SCAN+rVV10 converged them, and any other method is a single point on those. This sort of step missed our check against measurements. Against 3 measured activation energies of hydrides' and HCl's sticking on Si(001) and Ge(001), with zero-point terms added and the lowest of our mechanisms for each, r²SCAN+rVV10 was off by 0.33 eV on average (98% of their mean size), and too low in each. On the same structures the error was 0.26 eV (77%) in HSE06-D3(BJ), 0.21 eV (62%) in rev-vdW-DF2, 0.19 eV (57%) in RPBE. An apparent activation energy of sticking is only a rough measure of the saddle's energy from the gas. RPBE has no dispersion term, so can put a state that dispersion binds, as it does a large adsorbed molecule, far too high. The methods' agreement is therefore also counted without it."], "members": [{"member": "GaN, at two top atoms that face each other across a trough (bare Ga and bare N)", "r²SCAN+rVV10": 0.26, "HSE06-D3(BJ)": 0.24, "rev-vdW-DF2": 0.23, "RPBE": 0.19, "ωB97M-V": 0.26}, {"member": "InN, at two top atoms that face each other across a trough (bare In and bare N)", "r²SCAN+rVV10": 0.42, "HSE06-D3(BJ)": 0.46, "rev-vdW-DF2": 0.37, "RPBE": 0.45}], "agreement": {"margin": 0.03, "all methods but RPBE": {"on_each_member's_sign": {"agree": 2, "disagree": 0}, "on_each_pair's_order": {"agree": 1, "disagree": 0}}, "all methods": {"on_each_member's_sign": {"agree": 2, "disagree": 0}, "on_each_pair's_order": {"agree": 1, "disagree": 0}}, "HSE06-D3(BJ) against r²SCAN+rVV10": {"on_each_member's_sign": {"agree": 2, "disagree": 0}, "on_each_pair's_order": {"agree": 1, "disagree": 0}, "mean_difference": 0.01, "mean_absolute_difference_as_percent_of_the_mean_size": 8.8, "mean_absolute_difference_in_changes_between_members_as_percent_of_their_mean_size": 37.5}, "rev-vdW-DF2 against r²SCAN+rVV10": {"on_each_member's_sign": {"agree": 2, "disagree": 0}, "on_each_pair's_order": {"agree": 1, "disagree": 0}, "mean_difference": -0.04, "mean_absolute_difference_as_percent_of_the_mean_size": 11.8, "mean_absolute_difference_in_changes_between_members_as_percent_of_their_mean_size": 12.5}, "RPBE against r²SCAN+rVV10": {"on_each_member's_sign": {"agree": 2, "disagree": 0}, "on_each_pair's_order": {"agree": 1, "disagree": 0}, "mean_difference": -0.02, "mean_absolute_difference_as_percent_of_the_mean_size": 14.7, "mean_absolute_difference_in_changes_between_members_as_percent_of_their_mean_size": 62.5}}}, {"quantity": "the largest rise on the whole way from the reactants to the products, any desorption included, in eV", "methods_and_checks": ["Plane-wave PAW DFT on slabs in the DFT code, with no zero-point terms. A learned potential proposed the structures, r²SCAN+rVV10 converged them, and any other method is a single point on those. This sort of step missed our check against measurements. Against 3 measured activation energies of hydrides' and HCl's sticking on Si(001) and Ge(001), with zero-point terms added and the lowest of our mechanisms for each, r²SCAN+rVV10 was off by 0.33 eV on average (98% of their mean size), and too low in each. On the same structures the error was 0.26 eV (77%) in HSE06-D3(BJ), 0.21 eV (62%) in rev-vdW-DF2, 0.19 eV (57%) in RPBE. An apparent activation energy of sticking is only a rough measure of the saddle's energy from the gas. RPBE has no dispersion term, so can put a state that dispersion binds, as it does a large adsorbed molecule, far too high. The methods' agreement is therefore also counted without it."], "members": [{"member": "GaN, at two top atoms that face each other across a trough (bare Ga and bare N)", "r²SCAN+rVV10": 0.26, "HSE06-D3(BJ)": 0.24, "rev-vdW-DF2": 0.23, "RPBE": 0.19, "ωB97M-V": 0.26}, {"member": "InN, at two top atoms that face each other across a trough (bare In and bare N)", "r²SCAN+rVV10": 0.42, "HSE06-D3(BJ)": 0.46, "rev-vdW-DF2": 0.37, "RPBE": 0.45}], "agreement": {"margin": 0.03, "all methods but RPBE": {"on_each_member's_sign": {"agree": 2, "disagree": 0}, "on_each_pair's_order": {"agree": 1, "disagree": 0}}, "all methods": {"on_each_member's_sign": {"agree": 2, "disagree": 0}, "on_each_pair's_order": {"agree": 1, "disagree": 0}}, "HSE06-D3(BJ) against r²SCAN+rVV10": {"on_each_member's_sign": {"agree": 2, "disagree": 0}, "on_each_pair's_order": {"agree": 1, "disagree": 0}, "mean_difference": 0.01, "mean_absolute_difference_as_percent_of_the_mean_size": 8.8, "mean_absolute_difference_in_changes_between_members_as_percent_of_their_mean_size": 37.5}, "rev-vdW-DF2 against r²SCAN+rVV10": {"on_each_member's_sign": {"agree": 2, "disagree": 0}, "on_each_pair's_order": {"agree": 1, "disagree": 0}, "mean_difference": -0.04, "mean_absolute_difference_as_percent_of_the_mean_size": 11.8, "mean_absolute_difference_in_changes_between_members_as_percent_of_their_mean_size": 12.5}, "RPBE against r²SCAN+rVV10": {"on_each_member's_sign": {"agree": 2, "disagree": 0}, "on_each_pair's_order": {"agree": 1, "disagree": 0}, "mean_difference": -0.02, "mean_absolute_difference_as_percent_of_the_mean_size": 14.7, "mean_absolute_difference_in_changes_between_members_as_percent_of_their_mean_size": 62.5}}}, {"quantity": "the saddle's energy from the gas, in eV", "methods_and_checks": ["Plane-wave PAW DFT on slabs in the DFT code, with no zero-point terms. A learned potential proposed the structures, r²SCAN+rVV10 converged them, and any other method is a single point on those. This sort of step missed our check against measurements. Against 3 measured activation energies of hydrides' and HCl's sticking on Si(001) and Ge(001), with zero-point terms added and the lowest of our mechanisms for each, r²SCAN+rVV10 was off by 0.33 eV on average (98% of their mean size), and too low in each. On the same structures the error was 0.26 eV (77%) in HSE06-D3(BJ), 0.21 eV (62%) in rev-vdW-DF2, 0.19 eV (57%) in RPBE. An apparent activation energy of sticking is only a rough measure of the saddle's energy from the gas. RPBE has no dispersion term, so can put a state that dispersion binds, as it does a large adsorbed molecule, far too high. The methods' agreement is therefore also counted without it."], "members": [{"member": "GaN, at two top atoms that face each other across a trough (bare Ga and bare N)", "r²SCAN+rVV10": -3.17, "HSE06-D3(BJ)": -3.46, "rev-vdW-DF2": -2.82, "RPBE": -1.82, "ωB97M-V": -3.28}, {"member": "InN, at two top atoms that face each other across a trough (bare In and bare N)", "r²SCAN+rVV10": -3.4, "HSE06-D3(BJ)": -3.61, "rev-vdW-DF2": -2.99, "RPBE": -1.94}], "agreement": {"margin": 0.03, "all methods but RPBE": {"on_each_member's_sign": {"agree": 2, "disagree": 0}, "on_each_pair's_order": {"agree": 1, "disagree": 0}}, "all methods": {"on_each_member's_sign": {"agree": 2, "disagree": 0}, "on_each_pair's_order": {"agree": 1, "disagree": 0}}, "HSE06-D3(BJ) against r²SCAN+rVV10": {"on_each_member's_sign": {"agree": 2, "disagree": 0}, "on_each_pair's_order": {"agree": 1, "disagree": 0}, "mean_difference": -0.25, "mean_absolute_difference_as_percent_of_the_mean_size": 7.6, "mean_absolute_difference_in_changes_between_members_as_percent_of_their_mean_size": 34.8}, "rev-vdW-DF2 against r²SCAN+rVV10": {"on_each_member's_sign": {"agree": 2, "disagree": 0}, "on_each_pair's_order": {"agree": 1, "disagree": 0}, "mean_difference": 0.38, "mean_absolute_difference_as_percent_of_the_mean_size": 11.6, "mean_absolute_difference_in_changes_between_members_as_percent_of_their_mean_size": 26.1}, "RPBE against r²SCAN+rVV10": {"on_each_member's_sign": {"agree": 2, "disagree": 0}, "on_each_pair's_order": {"agree": 1, "disagree": 0}, "mean_difference": 1.4, "mean_absolute_difference_as_percent_of_the_mean_size": 42.8, "mean_absolute_difference_in_changes_between_members_as_percent_of_their_mean_size": 47.8}}}, {"quantity": "the adsorption energy, in eV", "methods_and_checks": ["Plane-wave PAW DFT on slabs in the DFT code, with no zero-point terms. A learned potential proposed the structures, r²SCAN+rVV10 converged them, and any other method is a single point on those. This sort of step missed our check against measurements. Against 3 measured activation energies of hydrides' and HCl's sticking on Si(001) and Ge(001), with zero-point terms added and the lowest of our mechanisms for each, r²SCAN+rVV10 was off by 0.33 eV on average (98% of their mean size), and too low in each. On the same structures the error was 0.26 eV (77%) in HSE06-D3(BJ), 0.21 eV (62%) in rev-vdW-DF2, 0.19 eV (57%) in RPBE. An apparent activation energy of sticking is only a rough measure of the saddle's energy from the gas. RPBE has no dispersion term, so can put a state that dispersion binds, as it does a large adsorbed molecule, far too high. The methods' agreement is therefore also counted without it."], "members": [{"member": "GaN, at two top atoms that face each other across a trough (bare Ga and bare N)", "r²SCAN+rVV10": -3.42, "HSE06-D3(BJ)": -3.7, "rev-vdW-DF2": -3.05, "RPBE": -2.0, "ωB97M-V": -3.54}, {"member": "InN, at two top atoms that face each other across a trough (bare In and bare N)", "r²SCAN+rVV10": -3.82, "HSE06-D3(BJ)": -4.07, "rev-vdW-DF2": -3.36, "RPBE": -2.39}], "agreement": {"margin": 0.03, "all methods but RPBE": {"on_each_member's_sign": {"agree": 2, "disagree": 0}, "on_each_pair's_order": {"agree": 1, "disagree": 0}}, "all methods": {"on_each_member's_sign": {"agree": 2, "disagree": 0}, "on_each_pair's_order": {"agree": 1, "disagree": 0}}, "HSE06-D3(BJ) against r²SCAN+rVV10": {"on_each_member's_sign": {"agree": 2, "disagree": 0}, "on_each_pair's_order": {"agree": 1, "disagree": 0}, "mean_difference": -0.265, "mean_absolute_difference_as_percent_of_the_mean_size": 7.3, "mean_absolute_difference_in_changes_between_members_as_percent_of_their_mean_size": 7.5}, "rev-vdW-DF2 against r²SCAN+rVV10": {"on_each_member's_sign": {"agree": 2, "disagree": 0}, "on_each_pair's_order": {"agree": 1, "disagree": 0}, "mean_difference": 0.415, "mean_absolute_difference_as_percent_of_the_mean_size": 11.5, "mean_absolute_difference_in_changes_between_members_as_percent_of_their_mean_size": 22.5}, "RPBE against r²SCAN+rVV10": {"on_each_member's_sign": {"agree": 2, "disagree": 0}, "on_each_pair's_order": {"agree": 1, "disagree": 0}, "mean_difference": 1.42, "mean_absolute_difference_as_percent_of_the_mean_size": 39.4, "mean_absolute_difference_in_changes_between_members_as_percent_of_their_mean_size": 2.5}}}, {"quantity": "the reaction energy, in eV", "methods_and_checks": ["Plane-wave PAW DFT on slabs in the DFT code, with no zero-point terms. A learned potential proposed the structures, r²SCAN+rVV10 converged them, and any other method is a single point on those. This sort of step missed our check against measurements. Against 3 measured activation energies of hydrides' and HCl's sticking on Si(001) and Ge(001), with zero-point terms added and the lowest of our mechanisms for each, r²SCAN+rVV10 was off by 0.33 eV on average (98% of their mean size), and too low in each. On the same structures the error was 0.26 eV (77%) in HSE06-D3(BJ), 0.21 eV (62%) in rev-vdW-DF2, 0.19 eV (57%) in RPBE. An apparent activation energy of sticking is only a rough measure of the saddle's energy from the gas. RPBE has no dispersion term, so can put a state that dispersion binds, as it does a large adsorbed molecule, far too high. The methods' agreement is therefore also counted without it."], "members": [{"member": "GaN, at two top atoms that face each other across a trough (bare Ga and bare N)", "r²SCAN+rVV10": -3.27, "HSE06-D3(BJ)": -3.55, "rev-vdW-DF2": -2.95, "RPBE": -1.9, "ωB97M-V": -3.4}, {"member": "InN, at two top atoms that face each other across a trough (bare In and bare N)", "r²SCAN+rVV10": -3.99, "HSE06-D3(BJ)": -4.15, "rev-vdW-DF2": -3.52, "RPBE": -2.55}], "agreement": {"margin": 0.03, "all methods but RPBE": {"on_each_member's_sign": {"agree": 2, "disagree": 0}, "on_each_pair's_order": {"agree": 1, "disagree": 0}}, "all methods": {"on_each_member's_sign": {"agree": 2, "disagree": 0}, "on_each_pair's_order": {"agree": 1, "disagree": 0}}, "HSE06-D3(BJ) against r²SCAN+rVV10": {"on_each_member's_sign": {"agree": 2, "disagree": 0}, "on_each_pair's_order": {"agree": 1, "disagree": 0}, "mean_difference": -0.22, "mean_absolute_difference_as_percent_of_the_mean_size": 6.1, "mean_absolute_difference_in_changes_between_members_as_percent_of_their_mean_size": 16.7}, "rev-vdW-DF2 against r²SCAN+rVV10": {"on_each_member's_sign": {"agree": 2, "disagree": 0}, "on_each_pair's_order": {"agree": 1, "disagree": 0}, "mean_difference": 0.395, "mean_absolute_difference_as_percent_of_the_mean_size": 10.9, "mean_absolute_difference_in_changes_between_members_as_percent_of_their_mean_size": 20.8}, "RPBE against r²SCAN+rVV10": {"on_each_member's_sign": {"agree": 2, "disagree": 0}, "on_each_pair's_order": {"agree": 1, "disagree": 0}, "mean_difference": 1.41, "mean_absolute_difference_as_percent_of_the_mean_size": 38.7, "mean_absolute_difference_in_changes_between_members_as_percent_of_their_mean_size": 9.7}}}]}